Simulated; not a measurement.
{"material": "amorphous Ge₂₀In₂₀Te₆₀", "nominal_atomic_percent": {"Ge": 20.0, "In": 20.0, "Te": 60.0}, "how_its_cells_were_made": "A learned potential (a NEP) cooled 6 melts of about 100 atoms (starting temperature 1200 K) at 0.7 to 2.1 K/ps, under 0.3 GPa, and another, PET-MAD, annealed them. VASP, in r²SCAN+rVV10 without spin, then relaxed each glass's atoms and volume at 0 K. The melts were cooled under a load, which was chosen to bring six trial glasses near their measured densities. So fast a quench leaves more disorder than a real glass has, and the composition may really crystallise or unmix.", "cell": "Number 3 of 6. One cell's values scatter about the glass's.", "atoms_in_the_cell": {"Ge": 20, "In": 20, "Te": 60}, "structure": {"method": "A learned potential's quench, last relaxed in r²SCAN+rVV10 by our DFT code.", "cubic_cell_side_angstrom": 15.07, "positions_angstrom": {"Ge": [[2.22, 14.21, 6.17], [10.35, 7.5, 4.45], [14.51, 13.4, 14.99], [5.96, 7.88, 9.81], [7.78, 10.27, 12.18], [13.91, 4.17, 6.02], [8.73, 13.73, 6.98], [1.57, 4.97, 2.65], [9.54, 1.54, 1.26], [6.4, 14.0, 3.92], [7.67, 8.17, 7.13], [5.08, 2.64, 10.15], [12.39, 13.97, 2.79], [3.67, 7.61, 2.73], [9.04, 4.3, 8.22], [14.5, 9.13, 12.07], [14.61, 1.9, 3.03], [9.85, 0.91, 10.32], [2.94, 2.54, 12.92], [8.27, 12.96, 14.59]], "In": [[6.21, 1.35, 6.53], [5.37, 10.89, 1.24], [1.0, 10.52, 9.31], [7.72, 6.58, 13.3], [9.6, 11.32, 4.37], [11.24, 10.91, 0.7], [12.26, 4.42, 2.54], [11.31, 14.6, 13.61], [0.95, 3.07, 9.93], [12.31, 3.54, 9.44], [14.41, 12.27, 5.77], [13.89, 6.63, 9.15], [12.01, 13.57, 8.66], [8.15, 13.91, 10.58], [5.68, 6.45, 6.18], [1.98, 11.95, 13.18], [0.77, 8.16, 5.95], [5.7, 4.02, 0.01], [2.89, 14.82, 10.73], [8.37, 4.8, 2.23]], "Te": [[11.58, 7.97, 14.86], [6.31, 14.31, 8.42], [12.75, 6.86, 3.81], [14.05, 4.82, 11.31], [1.78, 8.45, 11.24], [6.63, 10.11, 8.61], [13.71, 11.62, 1.91], [4.43, 5.38, 3.89], [0.35, 14.46, 4.15], [14.18, 7.48, 14.1], [6.7, 6.6, 0.89], [11.68, 5.64, 7.59], [3.24, 4.48, 11.13], [8.31, 0.56, 4.78], [14.88, 13.12, 8.51], [10.2, 7.6, 12.42], [6.46, 12.68, 12.43], [3.09, 1.46, 8.52], [8.43, 6.79, 9.35], [9.82, 3.49, 10.82], [10.41, 4.1, 0.44], [13.28, 9.3, 9.67], [11.51, 13.05, 5.65], [9.8, 11.96, 9.33], [13.49, 9.64, 6.08], [2.17, 11.71, 5.03], [12.31, 0.34, 11.06], [2.72, 10.28, 0.37], [0.9, 5.81, 7.45], [3.24, 12.05, 10.66], [6.94, 11.83, 5.31], [9.83, 13.17, 2.07], [5.66, 8.44, 12.33], [3.93, 6.91, 8.53], [8.9, 5.37, 4.9], [10.06, 9.1, 6.54], [14.58, 4.33, 1.0], [4.84, 0.78, 12.55], [10.62, 11.9, 13.18], [14.28, 11.68, 12.72], [2.94, 3.56, 0.24], [2.83, 9.83, 7.05], [7.71, 10.1, 14.92], [1.07, 7.71, 3.2], [6.93, 2.39, 1.99], [5.26, 9.45, 3.67], [0.79, 1.15, 12.16], [6.83, 4.04, 12.54], [12.92, 0.61, 0.56], [2.12, 13.81, 0.21], [6.17, 3.9, 7.68], [1.22, 3.27, 4.71], [3.17, 7.47, 0.11], [9.46, 9.09, 2.58], [12.24, 2.32, 4.37], [4.28, 0.39, 4.65], [10.4, 0.91, 7.74], [8.8, 0.76, 13.84], [14.19, 2.11, 7.89], [5.84, 13.69, 1.39]]}}, "density": {"method": "The volume that VASP's r²SCAN+rVV10 gave after the learned potential's quench.", "known_error": "It was about 4% under the measured density in 32 chalcogenide glasses and films.", "g_per_cm3": 5.53}, "thermal_conductivity": {"method": "Calculated by the harmonic theory of Allen and Feldman, in r²SCAN+rVV10 without spin, by our plane-wave PAW DFT code. That relaxed the cell's atoms again at its volume, to 0.003 eV/Å, and found its force constants by perturbation theory, at 300 eV and Γ. They were interpolated to 4×4×4 wavevectors, with the long-ranged forces of the Born charges. A mode's diffusivity sums its couplings to the others by the heat flux, and we gave that sum's delta function a Gaussian's standard deviation of 0.31 meV, which is four spacings of the lower half of the modes. The modes have Bose–Einstein statistics, and the structure is frozen at every temperature. Anharmonicity, the long free paths of sound waves, any electrons' heat and a film's interfaces are left out.", "known_error": "It usually reads low, and it failed its check on changes. For about 35 chalcogenide glasses and films at room temperature, it gave a median of about 0.75 of the measured value, and 0.6 to 1.15 for eight in ten. Most bulk selenides read about 0.7, as did Ge₂Sb₂Te₅, the best-measured film, while one laboratory's films and two Te-rich glasses mostly read high. It followed the changes among bulk Ge–Ga–Se glasses, but among like tellurides it did worse than assuming none. Other temperatures are unchecked, and many such glasses soften or crystallise below 600 K.", "at_300_k_w_per_m_k": 0.14, "along_x_y_and_z_at_300_k_w_per_m_k": [0.149, 0.134, 0.137], "by_temperature_w_per_m_k": {"100 K": 0.13, "150 K": 0.136, "200 K": 0.138, "250 K": 0.139, "300 K": 0.14, "400 K": 0.141, "500 K": 0.141, "600 K": 0.141}}, "dielectric_response": {"method": "Perturbation theory in r²SCAN+rVV10 by our DFT code, on one shifted k-point, with the ions' part from the harmonic modes at Γ. One soft mode can dominate that part in a cell.", "known_error": "These weren't checked against measurements, and defect levels in a quenched cell's gap can inflate them. In 99 chalcogenide cells the electronic constant was a median 6% above that of a method in VASP, and the static one 9%. In this cell, the program warned that the k-points may be too few for this response.", "electronic_dielectric_constant": 16.0, "static_dielectric_constant": 29.2, "mean_born_charges_e": {"Ge": 2.4, "In": 2.88, "Te": -1.76}}, "notes_on_the_results": {"remarks": ["2 of the 6 melts showed Bragg peaks at first, and ended amorphous only when cooled again, faster."]}, "run_times": ["r²SCAN+rVV10 relaxation, perturbation theory with a field and Allen–Feldman sums in our DFT code (100 atoms): 3,045 s on 16 vCPUs (AMD EPYC)."]}